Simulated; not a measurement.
{"formula": "Eu4AmO(BO3)3", "space_group": "Cm", "property": "vacancy", "of": {"defect": "O vacancy", "site": ["O", "2a", 0.1775, 0, 0.085], "charge": 0}, "method": {"name": "r²SCAN supercell, relaxed in a fixed cell", "program": "dft", "known_error": "In 25 pure metals the vacancy's energy was 0.3 eV from the measured one on average and up to 1.1 eV off, and O's in twelve oxides 0.8 eV and up to 1.9; no alloy or metallic compound was checked, and of magnetic compounds only two oxides, whose O vacancies were 0.3 and 0.9 eV too high."}, "notes": ["It is in a ferromagnetic supercell of 54 atoms that repeats every 9.7 Å.", "Without a U, a semilocal functional misjudges the 4f shell of Eu. So a vacancy that changes the number of 4f electrons may be 1 eV or more off, and in an oxide one that adds to them is probably too cheap.", "In the compound the chemical potential of O is at most its element's, and wherever it is lower, the vacancy costs less by as much.", "An element's sites are numbered in the order in which the structure lists them.", "The values leave out spin–orbit coupling.", "The remaining notes are on the crystal's structure and ground state.", "Nearly all the compounds of Am from which the hull is built are copies of like elements' compounds, so a missing competing phase is likelier than usual.", "r²SCAN can make the volume of a compound of divalent Eu 5% too small.", "A partly filled 5f shell has several states in r²SCAN, and a calculation can end in one that is up to 0.1 eV per atom above the lowest, with another gap and another ranking of the magnetic orders. In our tests against measurement, r²SCAN bound trivalent americium too weakly, by about 0.8 eV for each Am atom, and tetravalent by 0.4. So it can make americium divalent where it really isn't.", "The ground state's moments on americium are the spins alone, without the orbital moments that spin–orbit coupling brings. In trivalent americium, the usual kind, the orbital moment cancels the spin, so americium may really have no moment.", "r²SCAN can give a metal moments that are too large, or that the real one lacks, and can choose the wrong order."], "caution": "Some of these results are doubtful; see the notes after them.", "values": {"formation_energy_with_its_atom_put_in_its_element_eV": 6.17, "the_same_with_no_atom_moved_eV": 6.26, "element_as": "O₂ molecules", "change_of_net_moment_muB": 2.0}, "structure": {"cell": {"a": 8.395, "b": 16.546, "c": 3.759, "beta": 101.45}, "sites": [["Eu", "4b", 0, 0.1123, 0], ["Eu", "4b", 0.1072, 0.3231, 0.3204], ["Am", "2a", 0.353, 0, 0.6697], ["B", "2a", 0.7325, 0, 0.3741], ["B", "4b", 0.2972, 0.1977, 0.7492], ["O", "2a", 0.1775, 0, 0.085], ["O", "2a", 0.5654, 0, 0.2883], ["O", "4b", 0.1444, 0.1779, 0.5556], ["O", "4b", 0.3177, 0.4277, 0.4178], ["O", "4b", 0.3168, 0.2685, 0.9455], ["O", "4b", 0.4287, 0.1473, 0.7432]], "relaxed_in": "r²SCAN", "starting_structure": "a guess, made by putting other elements into another crystal's structure, with its cell estimated from like compounds, by learned potentials and a fit to DFT's volumes"}, "ground_state": {"method": "r²SCAN", "program": "dft", "energy_above_hull_meV_per_atom": 2, "magnetic_order": "ferromagnetic", "kind_of_order_is_decided_in_this_method": false}, "notes_on_the_results": {"notes": ["Of the sites that DFT relaxed, the cheapest is O1.", "Relaxing moves the nearest atoms: 2 Am by 0.09 Å outwards on average; 2 Eu by 0.07 Å outwards.", "A learned potential (PET-OMat) didn't learn Am, so DFT started from the undistorted crystal. Other minima weren't looked for, and one may be lower. Also relaxed: O2, 0.25 eV higher (its largest move is B's 0.09 Å); O4, 0.20 eV higher (its largest move is O's 0.26 Å); O6, 0.20 eV higher (its largest move is O's 0.28 Å); O5, 0.22 eV higher; O3, 0.23 eV higher. Part of that comparison is only on the relaxation's coarser k-points.", "The supercell may have ended in another state of the 5f electrons than the perfect crystal, which would shift this energy.", "The remaining notes are on the crystal's structure and ground state.", "The magnetic order is undecided, since the lowest states are too close to rank with confidence.", "The ground state's Fermi level lies less than 0.1 eV below a gap of about 0.4 eV, with 1 hole between them for every 18 atoms. r²SCAN puts europium's filled 4f states too high, which often closes a gap, and then makes its magnetic order unreliable. In that functional the crystal's electrons nearly fill whole bands, so the real one may well be a semiconductor. r²SCAN puts the filled 5f levels of americium too high and the empty ones too low, which can close a gap, and then makes its magnetic order unreliable. Such salts are usually insulators, so the real crystal may well have a gap."]}, "run_times": {"this_property": ["Choice of a supercell: 2 s on 16 vCPUs (Intel Xeon).", "r²SCAN relaxation in a fixed cell, 3 runs (3×3×3 k-mesh, spin-polarised): from 14 min (53 atoms, 6 steps) to 30 min (54 atoms, 5 steps) on 16 vCPUs, summing to 68 min.", "r²SCAN relaxation in a fixed cell, 4 runs (53 atoms, 3×3×3 k-mesh, spin-polarised): from 80 min (14 steps) to 3.5 h (19 steps) on 32 vCPUs, summing to 9.0 h.", "r²SCAN relaxation in a fixed cell, with its SCF unconverged, 4 runs (53 atoms, 3×3×3 k-mesh, spin-polarised): 9.5 to 37 min each on 16 vCPUs, summing to 77 min.", "r²SCAN single point, with its SCF unconverged, 3 runs (spin-polarised): from 64 min (18 atoms, 576 k-points) to 2.0 h (53 atoms, 192 k-points) on 16 vCPUs (Intel Xeon), summing to 4.5 h.", "r²SCAN single point, 3 runs (spin-polarised): from 48 min (18 atoms, 576 k-points) to 3.3 h (53 atoms, 192 k-points) on 32 vCPUs, summing to 6.3 h.", "r²SCAN single point, 2 runs (spin-polarised): 2.6 min (18 atoms, 81 k-points) and 7.3 min (53 atoms, 3×3×3 k-mesh) on 16 vCPUs (Intel Xeon).", "Together these used 605 vCPU-hours.", "Its runs, timed or not, include those on the perfect crystal, but not any shared ones behind its element's energy."]}}